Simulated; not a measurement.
{"formula": "Co3NiB4", "space_group": "Pm", "property": "relaxed structure and formation energy", "method": {"name": "r²SCAN", "program": "dft", "known_error": "On alloys and other crystals with few anions or none in our tests, it missed measured formation enthalpies by 0.05 eV per atom and volumes by 1.5% on average. Its competing phases and elements may have used any of our builds. Put on one zero, their energies agreed within 0.13 meV per atom in nine of ten, but about one magnetic run in fifty ended in another state."}, "notes": ["A learned potential took the relaxation's first steps, and DFT finished it. No distortion of lower symmetry was looked for, except any that an order of spins or orbitals brings, so the crystal may be unstable against one.", "The hull is built from a list of measured and predicted phases of these elements, in the same method. Most of those were relaxed by a learned potential and then loosely by DFT, which in a few left the potential's cell as it was.", "In our tests the cohesive energies of 22 transition metals missed by 0.4 eV per atom on average, and a compound carries its elements' errors in proportion.", "The states at the Fermi level are averaged over about 0.1 eV.", "A label such as Co1 counts that element's sites, in the structure's order.", "Our list of phases has no other structure of this formula, so none was compared.", "r²SCAN puts the magnetic metals Cr, Fe and Co too low in energy beside many of their compounds, so one that has been made can seem unstable, most of all where that element is among its competing phases. In our tests, the formation energies of CoSb, Co₂P, Zr₂Co, HfCo₂, FeGe, FeSi and Cr₃Si lay about 0.1 to 0.2 eV per atom above measured ones, but those of Pt's alloys with Cr or Fe (CrPt₃, FePt, FePt₃ and Fe₃Pt) lay about as far below."], "values": {"formation_energy_eV_per_atom": -0.276, "energy_above_hull_meV_per_atom": 6, "cohesive_energy_eV_per_atom": 5.73, "band_gap_eV": 0.0, "states_at_fermi_level_per_eV_per_atom": 0.37, "unenhanced_sommerfeld_coefficient_mJ_per_K2_per_mol_of_atoms": 0.86, "density_g_per_cm3": 7.56, "volume_Å3_per_atom": 7.65, "magnetic_order": "none", "dimensions_of_bonding": 3, "is_polar": true, "nearest_neighbours_Å": {"B–B": 1.8, "Co–B": 2.07, "Ni–B": 2.07}, "neighbours": {"Co1": "7 B at 2.07 to 2.13 Å, 4 Co at 2.56 Å and 2 Ni at 2.57 Å", "Co2": "7 B at 2.09 to 2.14 Å, 4 Ni (2 at 2.55 and 2 at 2.56 Å) and 2 Co at 2.60 Å", "Co3": "7 B at 2.07 to 2.12 Å and 6 Co (4 at 2.56 and 2 at 2.60 Å)", "Ni": "7 B at 2.07 to 2.16 Å and 6 Co (2 at 2.55, 2 at 2.56 and 2 at 2.57 Å)", "B1, B2 and B4": "2 B at 1.80 to 1.81 Å (111 to 112° apart), 5 Co at 2.07 to 2.14 Å and 2 Ni at 2.07 to 2.16 Å", "B3": "2 B at 1.81 Å (111° apart), 6 Co at 2.07 to 2.13 Å and 1 Ni at 2.13 Å"}, "shortest_distances_of_other_pairs_Å": {"Ni–Ni": 2.99}, "lowest_mixture_of_other_formulas": [{"formula": "Co2NiB3", "space_group": "P2_1/m", "share_of_atoms": 0.75, "formation_energy_eV_per_atom": -0.28, "structure_is_from": "our own calculations"}, {"formula": "CoB", "space_group": "Pnma", "share_of_atoms": 0.25, "formation_energy_eV_per_atom": -0.287, "structure_is_from": "the Materials Project"}], "energy_above_that_mixture_meV_per_atom": 6}, "structure": {"cell": {"a": 3.867, "b": 2.99, "c": 5.295, "beta": 90.58}, "sites": [["Co", "1a", 0, 0, 0], ["Co", "1a", 0.2576, 0, 0.5031], ["Co", "1b", 0.5024, 0.5, 0.1458], ["Ni", "1b", 0.7574, 0.5, 0.6453], ["B", "1a", 0.4986, 0, 0.8613], ["B", "1a", 0.7562, 0, 0.3496], ["B", "1b", 0.0068, 0.5, 0.2876], ["B", "1b", 0.2547, 0.5, 0.7934]], "relaxed_in": "r²SCAN", "before_relaxation": {"source": "a guess, made by putting other elements into another crystal's structure, and relaxing or resizing it with learned potentials", "space_group": "Pm", "cell": {"a": 3.88, "b": 3.026, "c": 5.2, "beta": 90.59}, "sites": [["Co", "1a", 0, 0, 0], ["Co", "1a", 0.252, 0, 0.4998], ["Co", "1b", 0.5011, 0.5, 0.1442], ["Ni", "1b", 0.7533, 0.5, 0.6436], ["B", "1a", 0.4974, 0, 0.8601], ["B", "1a", 0.7494, 0, 0.3502], ["B", "1b", 0.004, 0.5, 0.2848], ["B", "1b", 0.2514, 0.5, 0.7894]]}}, "notes_on_the_results": {"notes": ["The formation energy is relative to ferromagnetic fcc Co (lower in r²SCAN than its usual form), ferromagnetic fcc Ni and α-rhombohedral B.", "The relaxed crystal is itself among the listed phases, one built by analogy with a form of FeCo₃B₄.", "No lower state came from starting with parallel or opposed spins. The first, coarse run had moments, which died in the relaxation."]}, "run_times": {"relaxation_and_ground_state": ["The learned potential PET-OMat, first guess at the structure, which DFT may not use (8 atoms): 8 s on 4 vCPUs (AMD EPYC).", "r²SCAN single point, 13 runs (8 atoms): from 10 s (504 k-points, light settings) to 26 s (504 k-points, spin-polarised, light settings) on 4 vCPUs (AMD EPYC), summing to 3.9 min.", "r²SCAN single point, 7 runs: from 10 s (8 atoms, 1,400 k-points) to 29 s (16 atoms, 300 k-points, spin-polarised, light settings) on 16 vCPUs (AMD EPYC), summing to 2.3 min.", "r²SCAN relaxation, 2 runs (8 atoms, 600 k-points, spin-polarised, 9 steps): 28 s each on 16 vCPUs (AMD EPYC).", "r²SCAN single point with band energies (8 atoms, 700 k-points, bands at 908 k-points): 13 s on 16 vCPUs (AMD EPYC).", "Together these used 72 vCPU-minutes."]}}